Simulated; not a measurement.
{"formula": "Cs2MnSnCl6", "space_group": "Fm-3m", "property": "orbital make-up of the electronic states", "method": {"name": "r²SCAN+U+rVV10 (U = 1.7 eV on Mn), with Löwdin's projections of the states", "program": "our DFT code", "known_error": "In our tests on eleven compounds of Cr to Ni, VASP's U, which acts on other orbitals than our DFT code's, gave the d states 1 to 9 points more of the valence edge, in one made the lowest empty state another band's, and moved the d states' centre up by up to 0.4 eV and the anion's p down by up to 0.6 in the five where those were compared, while another choice of orbitals often changes a share by 10 to 60% of itself."}, "notes": ["Our DFT code projects the states on free atoms' orbitals, made orthogonal by Löwdin's method, and our own script averages over energy, so counts and shares are approximate.", "A shell's centre is the mean energy of the middle 80% of its filled states, over all its element's atoms, and its marks are the means around their 10% and 90% points. Its count includes its share of the bonds, so a formally empty shell has one too.", "Energies are from the valence-band top, and states are counted down to −12 eV, or −17 for Cs 5p, Sn 5s, Sn 5p and Cl 3p. A shell may have gaps between its marks, so its centre is a mean and needn't be a level. Weight in a distant band can pull a mark far out, and the centre too.", "The U lowers the filled states of the shell that it acts on and raises the empty ones, so these figures depend on its size.", "The shares of the highest filled and the lowest empty state are means over any states that are degenerate with them. Those within 0.3 eV can differ, since a flatter band nearby can outweigh that state.", "The rest of the states lies in shells that aren't named, such as most elements' outer s, or in no orbital, as between the atoms. Most metals' empty p shells aren't projected on, so their neighbours' counts and shares take in part of that weight.", "The empty d shell of Cs isn't projected on, so the other atoms' shares take in part of that weight.", "These states are calculated without spin–orbit coupling, which would split Cs 5p and Sn 5p.", "The remaining notes are on the crystal's structure and ground state.", "In our tests on five chlorides and bromides, the gap in r²SCAN with a U was up to 1.5 eV too narrow.", "r²SCAN+U+rVV10 can choose the wrong magnetic order, or give one to a crystal that really has none."], "values": {"filled_shells": {"Cs 5p": {"electrons_per_atom": 6.0, "centre_eV": -7.7, "lower_mark_eV": -7.8, "upper_mark_eV": -7.6}, "Mn 3d": {"electrons_per_atom": 5.2, "centre_eV": -3.59, "lower_mark_eV": -4.9, "upper_mark_eV": -1.7}, "Sn 5s": {"electrons_per_atom": 1.9, "centre_eV": -4.84, "lower_mark_eV": -8.3, "upper_mark_eV": -0.3}, "Sn 5p": {"electrons_per_atom": 1.4, "centre_eV": null, "lower_mark_eV": null, "upper_mark_eV": -2.4}, "Cl 3p": {"electrons_per_atom": 5.6, "centre_eV": -2.95, "lower_mark_eV": -4.8, "upper_mark_eV": -2.0}}, "shares_within_0.3_eV_of_the_valence_band_top_percent": {"Cl 3p": 54, "Sn 5s": 26, "Mn 3d": 14, "Sn 5p": 2, "the rest": 3}, "shares_within_0.3_eV_of_the_conduction_band_bottom_percent": {"Sn 5p": 53, "Mn 3d": 14, "Cl 3p": 5, "the rest": 27}, "shares_of_the_highest_filled_state_percent": {"Cl 3p": 56, "Sn 5s": 27, "Mn 3d": 12, "Sn 5p": 2, "the rest": 3}, "shares_of_the_lowest_empty_state_percent": {"Sn 5p": 57, "Mn 3d": 8, "Cl 3p": 3, "the rest": 32}}, "structure": {"cell": {"a": 10.604}, "sites": [["Cs", "8c", 0.25, 0.25, 0.25], ["Mn", "4a", 0, 0, 0], ["Sn", "4b", 0.5, 0.5, 0.5], ["Cl", "24e", 0.2379, 0, 0]], "relaxed_in": "r²SCAN+U+rVV10 (U = 1.7 eV on Mn)", "starting_structure": "a calculated one from the Open Quantum Materials Database"}, "ground_state": {"method": "r²SCAN+U+rVV10", "program": "our DFT code", "energy_above_hull_meV_per_atom": 15, "magnetic_order": "antiferromagnetic"}, "notes_on_the_results": {"notes": ["Part of Sn 5p lies far down, among the s bands, which pull its lower mark down to −15.2 eV, and can pull its centre too, which comes out at −6.18 eV, so neither is given as a value.", "The highest energy at which Cs 5p holds most of the states is −7.60 eV, and the next band begins 0.10 eV above that."]}, "run_times": {"this_property": ["Our DFT code, r²SCAN+U+rVV10 single point with density of states (20 atoms, 4×4×4 k-mesh, 9×9×9 k-mesh for the density of states, spin-polarised): 2.1 min on 16 vCPUs (Intel Xeon)."]}}